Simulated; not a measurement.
{"formula": "CoTa2F12", "space_group": "P-1", "property": "relaxed structure and formation energy", "method": {"name": "r²SCAN+U+rVV10 (U = 2.3 eV on Co)", "program": "dft", "known_error": "On oxides and halides with a U in our tests, it missed measured formation enthalpies by 0.03 eV per atom and volumes by 2% on average; but in 131 F-rich crystals, r²SCAN+rVV10, mostly without a U, made every volume smaller than the measured one, by 6% on average. Its competing phases and elements may have used one too. Put on one zero, their energies agreed within 0.13 meV per atom in nine of ten, but about one magnetic run in fifty ended in another state."}, "notes": ["The values with spin–orbit coupling rest on a further run, with no atom moved and the spins started along c. All the others leave it out.", "The hull is built from a list of measured and predicted phases of these elements, in the same method. Most of those were relaxed by a learned potential and then loosely by DFT, which in a few left the potential's cell as it was.", "The energies of the metals with a U, and of O₂, F₂ and Cl₂, each have a shift that is fitted to measured formation enthalpies.", "In our tests on fluorides of Cr and Co, the method favoured the metal's higher valence by about 0.2 eV per metal atom, which bears on the energy above the hull.", "A label such as F1 counts that element's sites, in the structure's order.", "The formation energy is relative to Co's fitted energy, bcc Ta and F₂'s fitted energy.", "Our list of phases has no other structure of this formula, so none was compared.", "In our tests on five chlorides and bromides, the gap in r²SCAN with a U was up to 1.5 eV too narrow. We have tested no fluoride, whose gap may be several eV too narrow.", "r²SCAN+U+rVV10 can choose the wrong magnetic order, or give one to a crystal that really has none."], "caution": "Some of these results are doubtful; see the notes after them.", "values": {"formation_energy_eV_per_atom": -3.267, "energy_above_hull_meV_per_atom": 0, "band_gap_eV": 3.97, "gap_is_direct": false, "least_direct_gap_eV": 4.02, "density_g_per_cm3": 5.47, "volume_Å3_per_atom": 13.12, "magnetic_order": "ferromagnetic", "kind_of_order_is_decided_in_this_method": false, "net_moment_μB_per_formula_unit": 3.0, "formation_energy_with_spin_orbit_eV_per_atom": -3.265, "band_gap_with_spin_orbit_eV": 3.96, "dimensions_of_bonding": 2, "is_polar": false, "nearest_neighbours_Å": {"Ta–F": 1.84, "Co–F": 2.02}, "neighbours": {"Co": "6 F (2 at 2.02, 2 at 2.03 and 2 at 2.05 Å) [CoF₆ octahedron]", "Ta": "6 F at 1.84 to 1.99 Å [TaF₆ octahedron, angles 82 to 98°]", "F1, F5 and F6": "1 Ta at 1.84 to 1.85 Å", "F2, F3 and F4": "1 Ta at 1.97 to 1.99 Å and 1 Co at 2.02 to 2.05 Å (Ta–F–Co 137 to 145°)"}, "shortest_distances_of_other_pairs_Å": {"Co–Ta": 3.74}, "lowest_mixture_of_other_formulas": [{"formula": "TaF5", "space_group": "C2/m", "share_of_atoms": 0.8, "formation_energy_eV_per_atom": -3.463, "structure_is_from": "the Materials Project"}, {"formula": "CoF2", "space_group": "P4_2/mnm", "share_of_atoms": 0.2, "formation_energy_eV_per_atom": -2.341, "structure_is_from": "the Materials Project"}], "energy_above_that_mixture_meV_per_atom": -28}, "structure": {"cell": {"a": 4.928, "b": 5.356, "c": 8.701, "alpha": 74.64, "beta": 90.34, "gamma": 63.88}, "sites": [["Co", "1a", 0, 0, 0], ["Ta", "2i", 0.2627, 0.5161, 0.7289], ["F", "2i", 0.0299, 0.263, 0.4502], ["F", "2i", 0.0078, 0.7377, 0.8673], ["F", "2i", 0.0664, 0.2644, 0.8028], ["F", "2i", 0.4536, 0.7413, 0.0673], ["F", "2i", 0.4541, 0.7503, 0.7096], ["F", "2i", 0.463, 0.7359, 0.3708]], "relaxed_in": "r²SCAN+U+rVV10 (U = 2.3 eV on Co)", "before_relaxation": {"source": "a guess, made by putting other elements into another crystal's structure, and relaxing or resizing it with learned potentials", "space_group": "P-1", "cell": {"a": 5.23, "b": 5.392, "c": 9.24, "alpha": 74.16, "beta": 88.48, "gamma": 62.52}, "sites": [["Co", "1a", 0, 0, 0], ["Ta", "2i", 0.2795, 0.4985, 0.7475], ["F", "2i", 0.0105, 0.267, 0.4134], ["F", "2i", 0.0419, 0.7161, 0.8861], ["F", "2i", 0.0993, 0.2439, 0.8204], ["F", "2i", 0.4324, 0.7636, 0.0696], ["F", "2i", 0.4521, 0.7389, 0.7245], ["F", "2i", 0.4631, 0.7415, 0.3581]]}}, "notes_on_the_results": {"notes": ["DFT reaches this structure both by itself and after a learned potential has taken the relaxation's first steps. No distortion of lower symmetry was looked for, except any that an order of spins or orbitals brings, so the crystal may be unstable against one.", "The lowest orders that were compared lie within 1 meV per magnetic atom of each other, so in this method the crystal would order only below about 10 K, if at all, unless other pairs of spins couple more strongly.", "Through its 6 F, Co shares corners with 6 Ta. Through its 6 F, Ta shares corners with 3 Co.", "The strongest bonds, judged by their lengths, form layers, and the shortest contact between those is F–F at 2.78 Å.", "The magnetic order is undecided, since the lowest states are too close to rank with confidence.", "Occupations of the d shells' natural orbitals, out of 1 for each spin, with U = 2.3 eV on Co: Co, majority 1.00 × 3, 0.99 × 2 and minority 1.00 × 2, 0.08, 0.07, 0.03.", "The electrons with a U may settle in several states, and this is the lowest that a search found in this cell.", "The band gap is indirect, from the zone-boundary point k = (0, 0.5, 0.5) to the zone-boundary point k = (0, 0, 0.5). Both edges of the gap belong to the minority spin. The least direct gap within one spin lies at the zone-boundary point k = (0, 0.5, 0.5). Here k is in the reciprocal axes of the conventional cell."]}, "run_times": {"relaxation_and_ground_state": ["The learned potential PET-OMat, first guess at the structure, which DFT may not use (15 atoms): 20 s on 4 vCPUs (AMD EPYC).", "r²SCAN+U+rVV10 single point, 24 runs (spin-polarised): from 9 s (15 atoms, 48 k-points) to 36 s (30 atoms, 72 k-points, light settings) on 16 vCPUs (AMD EPYC), summing to 6.6 min.", "r²SCAN+U+rVV10 single point, 3 runs (15 atoms, light settings): from 12 s (60 k-points) to 20 s (32 k-points, spin-polarised) on 4 vCPUs (AMD EPYC), summing to 46 s.", "r²SCAN+U+rVV10 search for the lowest filling of the orbitals, 3 runs (15 atoms, spin-polarised, light settings): from 43 s to 3.3 min (both of those: 18 k-points) on 4 vCPUs (AMD EPYC), summing to 5.6 min.", "r²SCAN+U+rVV10 relaxation, 8 runs (spin-polarised): from 11 s (15 atoms, 32 k-points, 2 steps) to 67 s (30 atoms, 112 k-points, 2 steps) on 16 vCPUs (AMD EPYC), summing to 3.9 min.", "r²SCAN+U+rVV10 single point with band energies, 3 runs (15 atoms, spin-polarised): from 12 s (32 k-points, bands at 18 k-points) to 37 s (224 k-points, bands at 178 k-points) on 16 vCPUs (AMD EPYC), summing to 67 s.", "r²SCAN+U+rVV10+SOC single point with band energies (15 atoms, 32 k-points, bands at 18 k-points): 66 s on 16 vCPUs (AMD EPYC).", "Together these used 3.9 vCPU-hours."]}}